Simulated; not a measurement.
{"formula": "Cu2ZnGeSe4", "space_group": "I-42m", "property": "elastic stiffness", "method": {"name": "r²SCAN, from the stresses under strains of about 2% with the atoms relaxed, at 0 K", "program": "dft", "known_error": "In our tests of r²SCAN on semiconductors and insulators without moments, the bulk modulus was typically 6% from the measured one (167 crystals), and the shear modulus 4%, mostly too high (57)."}, "notes": ["The constants are the independent ones, in Voigt's notation, with x along a and y in the plane of a and b.", "The first three moduli are a polycrystal's, as Hill's means of Reuss's and Voigt's bounds, and they give the sound speeds and the Debye temperature. The hydrostatic bulk modulus is a single crystal's, in the limit of zero pressure. The minimum conductivity is Cahill's estimate of what vibrations alone would carry in the same solid fully disordered, at high temperature, and isn't the crystal's.", "An elastically stable crystal can still have unstable vibrations.", "The remaining notes are on the crystal's structure and ground state.", "r²SCAN puts Cu's and Ag's filled d levels too high, so such a compound's gap is typically 0.6 to 1.1 eV too narrow, and can close."], "structure": {"cell": {"a": 5.578, "c": 11.192}, "sites": [["Cu", "4d", 0, 0.5, 0.25], ["Zn", "2a", 0, 0, 0], ["Ge", "2b", 0, 0, 0.5], ["Se", "8i", 0.245, 0.245, 0.3709]], "relaxed_in": "r²SCAN", "starting_structure": "a calculated one from the Materials Project"}, "values": {"bulk_modulus_GPa": 68.1, "shear_modulus_GPa": 30.1, "young_modulus_GPa": 78.8, "poisson_ratio": 0.31, "elastically_stable": true, "elastic_constants_GPa": {"C11": 93.0, "C12": 55.4, "C13": 55.8, "C33": 92.9, "C44": 41.9, "C66": 41.1}, "density_g_per_cm3": 5.54, "hydrostatic_bulk_modulus_GPa": 68.1, "bulk_modulus_bounds_GPa": [68.1, 68.1], "shear_modulus_bounds_GPa": [27.8, 32.4], "universal_anisotropy_index": 0.82, "bulk_over_shear_modulus": 2.26, "young_moduli_along_x_y_z_GPa": [51.4, 51.4, 50.9], "linear_compressibilities_along_x_y_z_per_TPa": [4.91, 4.91, 4.87], "longitudinal_sound_speed_km_per_s": 4.42, "transverse_sound_speed_km_per_s": 2.33, "mean_sound_speed_km_per_s": 2.61, "debye_temperature_K": 278, "minimum_lattice_thermal_conductivity_W_per_m_K": 0.65}, "measured": ["Measured: Debye temperature 260 K (polycrystal, from elastic constants, from ultrasonic pulse-echo speeds of sound).", "Measured: density 5.5 g/cm³ (tetragonal stannite, observed).", "Measured: density 5.52 g/cm³ (stannite, X-ray).", "Measured: density 5.54 g/cm³ (tetragonal stannite, calculated from X-ray cell)."], "ground_state": {"method": "r²SCAN", "program": "dft", "energy_above_hull_meV_per_atom": 8, "magnetic_order": "none"}, "run_times": {"this_property": ["r²SCAN relaxation in a fixed cell for the elastic constants, 4 runs (8 atoms, 12×12×12 k-mesh): from 1.8 min (5 steps) to 5.3 min (6 steps) on 16 vCPUs, summing to 15 min."]}}